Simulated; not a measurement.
{"series": "Permittivity and gap: perovskite CaMO₃, as a (110) film at +2% biaxial strain", "what_changes": "M", "about": "These values are gathered from the members' own records, and the series may have further members that aren't given here. A pair of members is compared in the methods that have both. The methods disagree on it if two put it in opposite orders, each by more than any stated margin, and it's otherwise too close to tell if one is within that margin. Signs are counted likewise. A percentage is null where the mean size is within the margin. Agreement between methods doesn't show that they're right.", "quantities": [{"quantity": "1000 over the static permittivity normal to the film", "methods_and_checks": [{"for": ["Hf", "Zr"], "about": "DFT in VASP at 0 K, in small ordered cells, from structures that the learned potential PET-MAD proposed. Each functional has its own relaxations. A ferroelectric cell's permittivity is that of one frozen domain. So a dopant or strain that makes it more polar can lower it here, and yet raise it at room temperature, by bringing the Curie point nearer. No such permittivity has a check against measurements. Of the checks against measurements that bear on such cells, r²SCAN+rVV10 passed 2 and missed 1, as the members' records say."}, {"for": ["Ti"], "about": "DFT in VASP at 0 K, in small ordered cells, from structures that the learned potential PET-MAD proposed. Each functional has its own relaxations. A ferroelectric cell's permittivity is that of one frozen domain. So a dopant or strain that makes it more polar can lower it here, and yet raise it at room temperature, by bringing the Curie point nearer. No such permittivity has a check against measurements. Of the checks against measurements that bear on such cells, r²SCAN+rVV10 passed 2 and missed 3, as the members' records say. Undoped CaTiO₃'s permittivity in r²SCAN+rVV10 is about 290 to 590 along its axes, against a measured 170 at room temperature (quoted by Železný and others)."}], "members": [{"member": "Hf", "r²SCAN+rVV10": 41.5, "PBEsol": 37.7, "LDA": 40.0}, {"member": "Ti", "note": "By formal charges, its ions' shifts give a polarisation in µC/cm² of 14.3 in r²SCAN+rVV10, 15.5 in PBEsol and 11.6 in the LDA. Its own record lists a doubt.", "r²SCAN+rVV10": 4.6, "PBEsol": 4.4, "LDA": 6.5}, {"member": "Zr", "r²SCAN+rVV10": 33.5, "PBEsol": 30.8, "LDA": 34.5}], "agreement": {"margin": 0.5, "all methods": {"on_each_member's_sign": {"agree": 3, "disagree": 0}, "on_each_pair's_order": {"agree": 3, "disagree": 0}}, "PBEsol against r²SCAN+rVV10": {"on_each_member's_sign": {"agree": 3, "disagree": 0}, "on_each_pair's_order": {"agree": 3, "disagree": 0}, "mean_difference": -2.23, "mean_absolute_difference_as_percent_of_the_mean_size": 8.4, "mean_absolute_difference_in_changes_between_members_as_percent_of_their_mean_size": 9.8}, "LDA against r²SCAN+rVV10": {"on_each_member's_sign": {"agree": 3, "disagree": 0}, "on_each_pair's_order": {"agree": 3, "disagree": 0}, "mean_difference": 0.467, "mean_absolute_difference_as_percent_of_the_mean_size": 5.5, "mean_absolute_difference_in_changes_between_members_as_percent_of_their_mean_size": 9.2}}}, {"quantity": "1000 over the mean static permittivity", "methods_and_checks": [{"for": ["Hf", "Zr"], "about": "DFT in VASP at 0 K, in small ordered cells, from structures that the learned potential PET-MAD proposed. Each functional has its own relaxations. A ferroelectric cell's permittivity is that of one frozen domain. So a dopant or strain that makes it more polar can lower it here, and yet raise it at room temperature, by bringing the Curie point nearer. No such permittivity has a check against measurements. Of the checks against measurements that bear on such cells, r²SCAN+rVV10 passed 2 and missed 1, as the members' records say."}, {"for": ["Ti"], "about": "DFT in VASP at 0 K, in small ordered cells, from structures that the learned potential PET-MAD proposed. Each functional has its own relaxations. A ferroelectric cell's permittivity is that of one frozen domain. So a dopant or strain that makes it more polar can lower it here, and yet raise it at room temperature, by bringing the Curie point nearer. No such permittivity has a check against measurements. Of the checks against measurements that bear on such cells, r²SCAN+rVV10 passed 2 and missed 3, as the members' records say. Undoped CaTiO₃'s permittivity in r²SCAN+rVV10 is about 290 to 590 along its axes, against a measured 170 at room temperature (quoted by Železný and others)."}], "members": [{"member": "Hf", "r²SCAN+rVV10": 31.1, "PBEsol": 26.7, "LDA": 28.4}, {"member": "Ti", "note": "By formal charges, its ions' shifts give a polarisation in µC/cm² of 14.3 in r²SCAN+rVV10, 15.5 in PBEsol and 11.6 in the LDA. Its own record lists a doubt.", "r²SCAN+rVV10": 5.6, "PBEsol": 5.8, "LDA": 7.3}, {"member": "Zr", "r²SCAN+rVV10": 21.7, "PBEsol": 18.6, "LDA": 21.9}], "agreement": {"margin": 0.4, "all methods": {"on_each_member's_sign": {"agree": 3, "disagree": 0}, "on_each_pair's_order": {"agree": 3, "disagree": 0}}, "PBEsol against r²SCAN+rVV10": {"on_each_member's_sign": {"agree": 3, "disagree": 0}, "on_each_pair's_order": {"agree": 3, "disagree": 0}, "mean_difference": -2.43, "mean_absolute_difference_as_percent_of_the_mean_size": 13.2, "mean_absolute_difference_in_changes_between_members_as_percent_of_their_mean_size": 18.0}, "LDA against r²SCAN+rVV10": {"on_each_member's_sign": {"agree": 3, "disagree": 0}, "on_each_pair's_order": {"agree": 3, "disagree": 0}, "mean_difference": -0.267, "mean_absolute_difference_as_percent_of_the_mean_size": 7.9, "mean_absolute_difference_in_changes_between_members_as_percent_of_their_mean_size": 17.3}}}, {"quantity": "the permittivity between fields of ±1 MV/cm normal to the film", "methods_and_checks": [{"for": ["Hf", "Zr"], "about": "DFT in VASP at 0 K, in small ordered cells, from structures that the learned potential PET-MAD proposed. Each functional has its own relaxations. For such cells it has no check against measurements."}, {"for": ["Ti"], "about": "DFT in VASP at 0 K, in small ordered cells, from structures that the learned potential PET-MAD proposed. Each functional has its own relaxations. Of the checks against measurements that bear on such cells, r²SCAN+rVV10 passed none and missed 1, as the members' records say."}], "members": [{"member": "Hf", "r²SCAN+rVV10": 24.0, "PBEsol": 26.5, "LDA": 25.0}, {"member": "Ti", "note": "Its own record lists a doubt.", "r²SCAN+rVV10": 177.0, "PBEsol": 186.0, "LDA": 138.0}, {"member": "Zr", "r²SCAN+rVV10": 29.9, "PBEsol": 32.5, "LDA": 29.3}], "agreement": {"margin": 4.1, "all methods": {"on_each_member's_sign": {"agree": 3, "disagree": 0}, "on_each_pair's_order": {"agree": 3, "disagree": 0}}, "PBEsol against r²SCAN+rVV10": {"on_each_member's_sign": {"agree": 3, "disagree": 0}, "on_each_pair's_order": {"agree": 3, "disagree": 0}, "mean_difference": 4.7, "mean_absolute_difference_as_percent_of_the_mean_size": 6.1, "mean_absolute_difference_in_changes_between_members_as_percent_of_their_mean_size": 4.2}, "LDA against r²SCAN+rVV10": {"on_each_member's_sign": {"agree": 3, "disagree": 0}, "on_each_pair's_order": {"agree": 3, "disagree": 0}, "mean_difference": -12.9, "mean_absolute_difference_as_percent_of_the_mean_size": 17.6, "mean_absolute_difference_in_changes_between_members_as_percent_of_their_mean_size": 26.1}}}, {"quantity": "the gap, in eV", "methods_and_checks": ["DFT in VASP at 0 K, in small ordered cells, from structures that the learned potential PET-MAD proposed. Each functional has its own relaxations, but for the hybrids and any G₀W₀, which are on the r²SCAN+rVV10 structures. Of the checks against measurements that bear on such cells, HSE06 passed 1 and missed none, as the members' records say."], "members": [{"member": "Hf", "r²SCAN+rVV10": 5.1, "PBEsol": 4.5, "LDA": 4.48, "HSE06": 6.21, "dielectric-dependent hybrid": 6.73}, {"member": "Ti", "note": "Its own record lists a doubt.", "r²SCAN+rVV10": 2.98, "PBEsol": 2.61, "LDA": 2.55, "HSE06": 4.16, "dielectric-dependent hybrid": 4.1}, {"member": "Zr", "r²SCAN+rVV10": 4.62, "PBEsol": 4.07, "LDA": 4.1, "HSE06": 5.72, "dielectric-dependent hybrid": 6.12}], "agreement": {"margin": 0.02, "all methods": {"on_each_member's_sign": {"agree": 3, "disagree": 0}, "on_each_pair's_order": {"agree": 3, "disagree": 0}}, "PBEsol against r²SCAN+rVV10": {"on_each_member's_sign": {"agree": 3, "disagree": 0}, "on_each_pair's_order": {"agree": 3, "disagree": 0}, "mean_difference": -0.507, "mean_absolute_difference_as_percent_of_the_mean_size": 12.0, "mean_absolute_difference_in_changes_between_members_as_percent_of_their_mean_size": 10.8}, "LDA against r²SCAN+rVV10": {"on_each_member's_sign": {"agree": 3, "disagree": 0}, "on_each_pair's_order": {"agree": 3, "disagree": 0}, "mean_difference": -0.523, "mean_absolute_difference_as_percent_of_the_mean_size": 12.4, "mean_absolute_difference_in_changes_between_members_as_percent_of_their_mean_size": 9.0}, "HSE06 against r²SCAN+rVV10": {"on_each_member's_sign": {"agree": 3, "disagree": 0}, "on_each_pair's_order": {"agree": 3, "disagree": 0}, "mean_difference": 1.13, "mean_absolute_difference_as_percent_of_the_mean_size": 26.7, "mean_absolute_difference_in_changes_between_members_as_percent_of_their_mean_size": 3.8}, "dielectric-dependent hybrid against r²SCAN+rVV10": {"on_each_member's_sign": {"agree": 3, "disagree": 0}, "on_each_pair's_order": {"agree": 3, "disagree": 0}, "mean_difference": 1.42, "mean_absolute_difference_as_percent_of_the_mean_size": 33.5, "mean_absolute_difference_in_changes_between_members_as_percent_of_their_mean_size": 24.1}}}]}